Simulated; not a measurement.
{"material": "Si₀.₀₃₁₂₅Ge₀.₉₆₈₇₅/AlP₀.₅₆₂₅Sb₀.₄₃₇₅ on MgS₀.₉₃₇₅Se₀.₀₆₂₅(110)", "family": "junctions between semiconductors of different families", "design": {"substrate": "MgS0.9375Se0.0625", "face": "110", "first": "Si0.03125Ge0.96875", "second": "AlP0.5625Sb0.4375"}, "junction": "Si₀.₀₃₁₂₅Ge₀.₉₆₈₇₅/AlP₀.₅₆₂₅Sb₀.₄₃₇₅ on MgS₀.₉₃₇₅Se₀.₀₆₂₅(110)", "substrate": "MgS0.9375Se0.0625", "face": "110", "method": "VASP. Each layer is strained to the substrate's lattice and relaxed in r²SCAN+rVV10. Its band edges are HSE06's, plus the shift that spin–orbit coupling gives the valence edge in r²SCAN. A superlattice of the two, relaxed in r²SCAN, lines them up. An alloy's conduction edge is the centre of its lowest unfolded valley. Its valence edge comes from the centre of its cell's three top levels, split again by the standard three-band formula, with its parents' calculated splitting under this strain and the cell's own strength of spin–orbit coupling.", "check_against_measurements": {"summary": "Against 14 measured junctions between families, the barrier for holes missed by 0.38 eV on average and by up to 0.75. Ten have germanium or its tin alloy as one side, six of them from one laboratory, and all ten steps came out too large in size. Only two join a III–V to a II–VI, and both came out about 0.2 eV too small. The other two, with silicon and copper chloride, came out 0.6 eV too small, and silicon-rich layers were left out of these rules after that was seen. Ten were measured on (001), where the offset depends on the interface's make-up, and all were calculated on (110). Barriers for electrons missed by 0.34 on average, their changes were no better than predicting none, and the gaps weren't scored.", "properties": {"barrier for holes": {"bar": "missed, with values 0.38 eV off on average against a bar of 0.34, though its error in a change is 0.17 where predicting no change has 0.49", "least_change_taken_as_resolved": "0.65 eV"}}, "failed": {"barrier for electrons": "an error in a change of 0.34 eV, against a bar of 0.17 and 0.33 for predicting no change"}}, "limits": "The atoms are at rest and the interfaces abrupt. Each layer is taken as coherent and uniform, whether or not it could be grown so. This method's gaps are mostly too small, by up to about 0.3 eV in cubic III–V compounds, 0.5 in cubic II–VI ones and 0.9 in ZnO, so it can close a narrow gap that is really open. Real interfaces between families mix and dope each other, which is left out. Against the centre of the top levels in cells of 256 atoms, in r²SCAN without spin–orbit coupling, an alloy's valence edge was mostly within 0.04 eV, but up to 0.12 too low in alloys of very unlike anions, whose highest, partly localised level lay up to 0.18 above it. The small cell also mixes the valleys, so the conduction edge can lie 0.3 eV above the cell's lowest level, and is then uncertain by about 0.1.", "definition": "A barrier is the step in energy that a carrier meets in passing from the first layer into the second, as the mean of the superlattice's two interfaces. For electrons it is the second layer's conduction edge less the first's, and for holes the first layer's valence edge less the second's.", "barriers_eV": {"HSE06": {"electrons": -0.219, "holes": 0.768}, "HSE06 with spin–orbit coupling": {"electrons": -0.219, "holes": 0.751}}, "alignment_as_calculated": "of type II, with electrons in the second layer and holes in the first, whose edges lie 0.45 eV apart (within the method's error of touching), though its smaller barrier is near enough to zero for the method's error to change the type", "first_layer": {"material": "Si0.03125Ge0.96875", "cell": "one special quasirandom structure of 32 atoms", "unstrained_a_by_Vegards_law_A": 5.643, "mean_strain_in_plane_percent": 0.39, "strain_along_growth_axis_percent": -0.15, "mean_tensile_stress_in_plane_GPa": 0.7, "mean_bond_lengths_A": {"Ge–Ge": 2.451, "Si–Ge": 2.413}, "band_gap_eV": {"HSE06": 0.753, "HSE06 with spin–orbit coupling": 0.674}, "HSE06_valleys_above_conduction_edge_eV": {"L": [0.0, 0.0, 0.06, 0.06], "Γ": [0.14], "Δ": [0.26, 0.26, 0.28], "X": [0.43, 0.43, 0.42]}, "splitting_of_top_two_valence_bands_from_its_parents_under_this_strain_eV": 0.032, "small_cells_own_highest_level_above_the_valence_edge_eV": 0.001, "structure_before_relaxing": {"cell_A": [[8.012, 0.0, 0.0], [0.0, 11.33, 0.0], [0.0, 0.0, 7.962]], "symbols": ["Si", "Ge", "Ge", "Ge", "Ge", "Ge", "Ge", "Ge", "Ge", "Ge", "Ge", "Ge", "Ge", "Ge", "Ge", "Ge", "Ge", "Ge", "Ge", "Ge", "Ge", "Ge", "Ge", "Ge", "Ge", "Ge", "Ge", "Ge", "Ge", "Ge", "Ge", "Ge"], "positions_A": [[0.0, 0.0, 0.995], [0.0, 1.416, 2.986], [2.003, 2.832, 2.986], [2.003, 4.249, 0.995], [0.0, 0.0, 4.976], [0.0, 1.416, 6.967], [2.003, 2.832, 6.967], [2.003, 4.249, 4.976], [0.0, 5.665, 0.995], [0.0, 7.081, 2.986], [2.003, 8.498, 2.986], [2.003, 9.914, 0.995], [0.0, 5.665, 4.976], [0.0, 7.081, 6.967], [2.003, 8.498, 6.967], [2.003, 9.914, 4.976], [4.006, 0.0, 0.995], [4.006, 1.416, 2.986], [6.009, 2.832, 2.986], [6.009, 4.249, 0.995], [4.006, 0.0, 4.976], [4.006, 1.416, 6.967], [6.009, 2.832, 6.967], [6.009, 4.249, 4.976], [4.006, 5.665, 0.995], [4.006, 7.081, 2.986], [6.009, 8.498, 2.986], [6.009, 9.914, 0.995], [4.006, 5.665, 4.976], [4.006, 7.081, 6.967], [6.009, 8.498, 6.967], [6.009, 9.914, 4.976]]}, "structure_after_relaxing": {"cell_A": [[8.012, 0.0, 0.0], [0.0, 11.33, 0.0], [0.0, 0.0, 7.969]], "symbols": ["Si", "Ge", "Ge", "Ge", "Ge", "Ge", "Ge", "Ge", "Ge", "Ge", "Ge", "Ge", "Ge", "Ge", "Ge", "Ge", "Ge", "Ge", "Ge", "Ge", "Ge", "Ge", "Ge", "Ge", "Ge", "Ge", "Ge", "Ge", "Ge", "Ge", "Ge", "Ge"], "positions_A": [[-0.0, -0.002, 0.996], [-0.0, 1.395, 2.961], [1.998, 2.824, 2.984], [2.003, 4.251, 0.996], [-0.0, -0.002, 4.98], [-0.0, 1.395, 7.0], [1.998, 2.824, 6.977], [1.998, 4.244, 4.98], [0.0, 5.663, 0.996], [0.0, 7.083, 2.988], [1.998, 8.502, 2.984], [1.975, 9.938, 0.996], [0.0, 5.663, 4.98], [0.0, 7.083, 6.972], [1.998, 8.502, 6.977], [2.002, 9.916, 4.98], [4.006, -0.002, 0.996], [4.006, 1.419, 2.988], [6.013, 2.824, 2.984], [6.009, 4.251, 0.996], [4.006, -0.002, 4.98], [4.006, 1.419, 6.973], [6.013, 2.824, 6.977], [6.013, 4.244, 4.98], [4.006, 5.664, 0.996], [4.006, 7.09, 2.984], [6.013, 8.502, 2.984], [6.036, 9.938, 0.996], [4.006, 5.663, 4.98], [4.006, 7.09, 6.977], [6.013, 8.502, 6.977], [6.009, 9.916, 4.98]]}}, "second_layer": {"material": "AlP0.5625Sb0.4375", "cell": "one special quasirandom structure of 32 atoms", "unstrained_a_by_Vegards_law_A": 5.77, "mean_strain_in_plane_percent": -1.82, "strain_along_growth_axis_percent": 1.07, "mean_tensile_stress_in_plane_GPa": -2.4, "mean_bond_lengths_A": {"Al–P": 2.385, "Al–Sb": 2.61}, "band_gap_eV": {"HSE06": 1.302, "HSE06 with spin–orbit coupling": 1.206}, "HSE06_valleys_above_conduction_edge_eV": {"X": [0.23, 0.21, 0.0], "Δ": [0.35, 0.34, 0.13], "L": [1.23, 1.24, 0.91, 0.94], "Γ": [1.46]}, "splitting_of_top_two_valence_bands_from_its_parents_under_this_strain_eV": 0.134, "small_cells_own_highest_level_above_the_valence_edge_eV": 0.207, "structure_before_relaxing": {"cell_A": [[8.012, 0.0, 0.0], [0.0, 11.33, 0.0], [0.0, 0.0, 8.25]], "symbols": ["Al", "P", "Al", "P", "Al", "Sb", "Al", "P", "Al", "P", "Al", "P", "Al", "Sb", "Al", "Sb", "Al", "P", "Al", "P", "Al", "P", "Al", "Sb", "Al", "P", "Al", "Sb", "Al", "Sb", "Al", "Sb"], "positions_A": [[0.0, 0.0, 1.031], [0.0, 1.416, 3.094], [2.003, 2.832, 3.094], [2.003, 4.249, 1.031], [0.0, 0.0, 5.157], [0.0, 1.416, 7.219], [2.003, 2.832, 7.219], [2.003, 4.249, 5.157], [0.0, 5.665, 1.031], [0.0, 7.081, 3.094], [2.003, 8.498, 3.094], [2.003, 9.914, 1.031], [0.0, 5.665, 5.157], [0.0, 7.081, 7.219], [2.003, 8.498, 7.219], [2.003, 9.914, 5.157], [4.006, 0.0, 1.031], [4.006, 1.416, 3.094], [6.009, 2.832, 3.094], [6.009, 4.249, 1.031], [4.006, 0.0, 5.157], [4.006, 1.416, 7.219], [6.009, 2.832, 7.219], [6.009, 4.249, 5.157], [4.006, 5.665, 1.031], [4.006, 7.081, 3.094], [6.009, 8.498, 3.094], [6.009, 9.914, 1.031], [4.006, 5.665, 5.157], [4.006, 7.081, 7.219], [6.009, 8.498, 7.219], [6.009, 9.914, 5.157]]}, "structure_after_relaxing": {"cell_A": [[8.012, 0.0, 0.0], [0.0, 11.33, 0.0], [0.0, 0.0, 8.247]], "symbols": ["Al", "P", "Al", "P", "Al", "Sb", "Al", "P", "Al", "P", "Al", "P", "Al", "Sb", "Al", "Sb", "Al", "P", "Al", "P", "Al", "P", "Al", "Sb", "Al", "P", "Al", "Sb", "Al", "Sb", "Al", "Sb"], "positions_A": [[0.164, 0.016, 1.202], [0.05, 1.515, 3.021], [2.021, 2.856, 3.072], [2.023, 4.191, 1.092], [0.005, 0.186, 4.959], [0.028, 1.462, 7.256], [2.116, 3.017, 7.222], [2.032, 4.178, 5.079], [0.011, 5.483, 1.167], [0.056, 6.979, 3.032], [2.025, 8.383, 2.948], [2.045, 9.951, 1.146], [0.178, 5.631, 4.996], [0.065, 6.975, 7.253], [2.002, 8.688, 7.411], [2.03, 9.925, 5.098], [3.858, 0.144, 1.069], [3.96, 1.487, 3.05], [5.997, 2.712, 2.95], [5.984, 4.204, 1.122], [3.988, 0.303, 5.142], [3.94, 1.496, 7.277], [5.858, 2.88, 7.404], [5.996, 4.196, 5.115], [3.992, 5.513, 1.187], [3.952, 6.984, 3.03], [5.992, 8.212, 3.073], [5.986, 9.94, 1.111], [3.843, 5.663, 4.979], [3.95, 6.983, 7.252], [6.018, 8.52, 7.2], [5.972, 9.944, 5.046]]}}, "superlattice_before_relaxing": {"cell_A": [[8.012, 0.0, 0.0], [0.0, 11.33, 0.0], [0.0, 0.0, 32.432]], "symbols": ["Si", "Ge", "Ge", "Ge", "Ge", "Ge", "Ge", "Ge", "Ge", "Ge", "Ge", "Ge", "Ge", "Ge", "Ge", "Ge", "Ge", "Ge", "Ge", "Ge", "Ge", "Ge", "Ge", "Ge", "Ge", "Ge", "Ge", "Ge", "Ge", "Ge", "Ge", "Ge", "Si", "Ge", "Ge", "Ge", "Ge", "Ge", "Ge", "Ge", "Ge", "Ge", "Ge", "Ge", "Ge", "Ge", "Ge", "Ge", "Ge", "Ge", "Ge", "Ge", "Ge", "Ge", "Ge", "Ge", "Ge", "Ge", "Ge", "Ge", "Ge", "Ge", "Ge", "Ge", "Al", "P", "Al", "P", "Al", "Sb", "Al", "P", "Al", "P", "Al", "P", "Al", "Sb", "Al", "Sb", "Al", "P", "Al", "P", "Al", "P", "Al", "Sb", "Al", "P", "Al", "Sb", "Al", "Sb", "Al", "Sb", "Al", "P", "Al", "P", "Al", "Sb", "Al", "P", "Al", "P", "Al", "P", "Al", "Sb", "Al", "Sb", "Al", "P", "Al", "P", "Al", "P", "Al", "Sb", "Al", "P", "Al", "Sb", "Al", "Sb", "Al", "Sb"], "positions_A": [[8.012, 11.328, 0.996], [8.012, 1.395, 2.961], [1.998, 2.824, 2.984], [2.003, 4.251, 0.996], [8.012, 11.328, 4.98], [0.0, 1.395, 7.0], [1.998, 2.824, 6.977], [1.998, 4.244, 4.98], [0.0, 5.663, 0.996], [0.0, 7.083, 2.988], [1.998, 8.502, 2.984], [1.975, 9.938, 0.996], [0.0, 5.663, 4.98], [0.0, 7.083, 6.972], [1.998, 8.502, 6.977], [2.002, 9.916, 4.98], [4.006, 11.328, 0.996], [4.006, 1.419, 2.988], [6.013, 2.824, 2.984], [6.009, 4.251, 0.996], [4.006, 11.328, 4.98], [4.006, 1.419, 6.973], [6.013, 2.824, 6.977], [6.013, 4.244, 4.98], [4.006, 5.664, 0.996], [4.006, 7.09, 2.984], [6.013, 8.502, 2.984], [6.036, 9.938, 0.996], [4.006, 5.663, 4.98], [4.006, 7.09, 6.977], [6.013, 8.502, 6.977], [6.009, 9.916, 4.98], [8.012, 11.328, 8.965], [8.012, 1.395, 10.93], [1.998, 2.824, 10.953], [2.003, 4.251, 8.965], [8.012, 11.328, 12.949], [0.0, 1.395, 14.969], [1.998, 2.824, 14.946], [1.998, 4.244, 12.949], [0.0, 5.663, 8.965], [0.0, 7.083, 10.957], [1.998, 8.502, 10.953], [1.975, 9.938, 8.965], [0.0, 5.663, 12.949], [0.0, 7.083, 14.941], [1.998, 8.502, 14.946], [2.002, 9.916, 12.949], [4.006, 11.328, 8.965], [4.006, 1.419, 10.956], [6.013, 2.824, 10.953], [6.009, 4.251, 8.965], [4.006, 11.328, 12.949], [4.006, 1.419, 14.942], [6.013, 2.824, 14.946], [6.013, 4.244, 12.949], [4.006, 5.664, 8.965], [4.006, 7.09, 10.953], [6.013, 8.502, 10.953], [6.036, 9.938, 8.965], [4.006, 5.663, 12.949], [4.006, 7.09, 14.946], [6.013, 8.502, 14.946], [6.009, 9.916, 12.949], [0.164, 0.016, 17.14], [0.05, 1.515, 18.959], [2.021, 2.856, 19.01], [2.023, 4.191, 17.029], [0.005, 0.186, 20.896], [0.028, 1.462, 23.194], [2.116, 3.017, 23.159], [2.032, 4.178, 21.016], [0.011, 5.483, 17.104], [0.056, 6.979, 18.969], [2.025, 8.383, 18.885], [2.045, 9.951, 17.084], [0.178, 5.631, 20.934], [0.065, 6.975, 23.19], [2.002, 8.688, 23.348], [2.03, 9.925, 21.035], [3.858, 0.144, 17.006], [3.96, 1.487, 18.988], [5.997, 2.712, 18.888], [5.984, 4.204, 17.06], [3.988, 0.303, 21.079], [3.94, 1.496, 23.214], [5.858, 2.88, 23.342], [5.996, 4.196, 21.052], [3.992, 5.513, 17.124], [3.952, 6.984, 18.967], [5.992, 8.212, 19.01], [5.986, 9.94, 17.048], [3.843, 5.663, 20.916], [3.95, 6.983, 23.19], [6.018, 8.52, 23.138], [5.972, 9.944, 20.983], [0.164, 0.016, 25.387], [0.05, 1.515, 27.206], [2.021, 2.856, 27.257], [2.023, 4.191, 25.276], [0.005, 0.186, 29.144], [0.028, 1.462, 31.441], [2.116, 3.017, 31.407], [2.032, 4.178, 29.264], [0.011, 5.483, 25.352], [0.056, 6.979, 27.217], [2.025, 8.383, 27.133], [2.045, 9.951, 25.331], [0.178, 5.631, 29.181], [0.065, 6.975, 31.438], [2.002, 8.688, 31.596], [2.03, 9.925, 29.283], [3.858, 0.144, 25.254], [3.96, 1.487, 27.235], [5.997, 2.712, 27.135], [5.984, 4.204, 25.307], [3.988, 0.303, 29.327], [3.94, 1.496, 31.461], [5.858, 2.88, 31.589], [5.996, 4.196, 29.299], [3.992, 5.513, 25.372], [3.952, 6.984, 27.215], [5.992, 8.212, 27.258], [5.986, 9.94, 25.295], [3.843, 5.663, 29.164], [3.95, 6.983, 31.437], [6.018, 8.52, 31.385], [5.972, 9.944, 29.231]]}, "superlattice_after_relaxing": {"cell_A": [[8.012, 0.0, 0.0], [0.0, 11.33, 0.0], [0.0, 0.0, 32.432]], "symbols": ["Si", "Ge", "Ge", "Ge", "Ge", "Ge", "Ge", "Ge", "Ge", "Ge", "Ge", "Ge", "Ge", "Ge", "Ge", "Ge", "Ge", "Ge", "Ge", "Ge", "Ge", "Ge", "Ge", "Ge", "Ge", "Ge", "Ge", "Ge", "Ge", "Ge", "Ge", "Ge", "Si", "Ge", "Ge", "Ge", "Ge", "Ge", "Ge", "Ge", "Ge", "Ge", "Ge", "Ge", "Ge", "Ge", "Ge", "Ge", "Ge", "Ge", "Ge", "Ge", "Ge", "Ge", "Ge", "Ge", "Ge", "Ge", "Ge", "Ge", "Ge", "Ge", "Ge", "Ge", "Al", "P", "Al", "P", "Al", "Sb", "Al", "P", "Al", "P", "Al", "P", "Al", "Sb", "Al", "Sb", "Al", "P", "Al", "P", "Al", "P", "Al", "Sb", "Al", "P", "Al", "Sb", "Al", "Sb", "Al", "Sb", "Al", "P", "Al", "P", "Al", "Sb", "Al", "P", "Al", "P", "Al", "P", "Al", "Sb", "Al", "Sb", "Al", "P", "Al", "P", "Al", "P", "Al", "Sb", "Al", "P", "Al", "Sb", "Al", "Sb", "Al", "Sb"], "positions_A": [[8.014, 11.365, 1.144], [8.004, 1.496, 3.041], [1.995, 2.903, 3.018], [2.034, 4.246, 0.978], [8.01, 11.411, 5.043], [0.001, 1.485, 7.055], [1.996, 2.919, 7.018], [1.993, 4.338, 5.011], [0.001, 5.595, 1.116], [-0.007, 7.179, 2.998], [2.005, 8.601, 3.038], [1.979, 10.041, 1.057], [-0.002, 5.768, 5.014], [0.001, 7.166, 7.024], [1.998, 8.586, 7.052], [1.994, 9.99, 5.049], [3.994, 11.45, 0.981], [4.007, 1.524, 3.008], [6.01, 2.915, 3.076], [5.971, 4.249, 1.049], [4.003, 11.396, 4.994], [4.003, 1.506, 6.996], [6.013, 2.914, 7.046], [6.014, 4.343, 5.056], [3.998, 5.661, 1.18], [4.006, 7.2, 3.06], [6.0, 8.616, 3.019], [6.026, 10.035, 1.019], [4.003, 5.754, 5.041], [4.002, 7.171, 7.039], [6.011, 8.581, 7.024], [6.013, 9.993, 5.033], [8.011, 11.413, 9.011], [8.008, 1.462, 10.98], [1.997, 2.884, 11.016], [2.004, 4.326, 9.028], [8.013, 11.424, 13.013], [0.027, 1.454, 15.052], [2.004, 2.901, 14.989], [2.002, 4.333, 12.994], [0.0, 5.743, 9.019], [-0.003, 7.17, 11.008], [1.999, 8.589, 11.031], [1.975, 10.026, 9.037], [0.012, 5.747, 12.997], [0.013, 7.06, 15.053], [2.006, 8.517, 14.992], [2.003, 10.006, 13.037], [4.006, 11.417, 9.004], [4.01, 1.487, 11.019], [6.015, 2.898, 11.036], [6.006, 4.329, 9.045], [4.006, 11.426, 13.043], [3.981, 1.451, 15.1], [6.009, 2.856, 15.008], [6.012, 4.331, 13.03], [4.004, 5.745, 9.024], [4.009, 7.18, 10.999], [6.013, 8.599, 10.98], [6.037, 10.027, 8.996], [3.997, 5.746, 12.981], [3.996, 7.056, 15.036], [6.009, 8.429, 14.841], [6.009, 10.0, 12.979], [0.165, -0.016, 17.028], [0.053, 1.438, 18.895], [2.016, 2.796, 18.967], [2.004, 4.191, 17.009], [0.008, 0.115, 20.836], [0.027, 1.375, 23.143], [2.115, 2.929, 23.115], [2.035, 4.092, 20.983], [0.005, 5.533, 17.013], [0.058, 6.894, 18.972], [2.013, 8.291, 18.837], [2.005, 9.811, 17.002], [0.18, 5.535, 20.907], [0.064, 6.903, 23.142], [2.002, 8.613, 23.272], [2.037, 9.862, 20.965], [3.849, -0.018, 17.098], [3.96, 1.419, 18.997], [6.002, 2.648, 18.807], [6.011, 4.178, 16.983], [3.99, 0.244, 21.07], [3.943, 1.418, 23.189], [5.862, 2.797, 23.276], [5.996, 4.113, 20.986], [4.004, 5.521, 16.984], [3.948, 6.893, 18.919], [5.999, 8.103, 18.991], [6.014, 9.829, 17.031], [3.843, 5.578, 20.867], [3.954, 6.913, 23.132], [6.022, 8.451, 23.084], [5.969, 9.882, 20.927], [0.164, -0.067, 25.339], [0.052, 1.435, 27.158], [2.023, 2.781, 27.18], [2.023, 4.12, 25.211], [0.001, 0.085, 29.087], [0.013, 1.4, 31.39], [2.143, 2.932, 31.302], [2.032, 4.102, 29.181], [0.01, 5.406, 25.294], [0.057, 6.894, 27.158], [2.026, 8.292, 27.044], [2.044, 9.867, 25.254], [0.168, 5.547, 29.12], [0.026, 6.981, 31.334], [1.988, 8.646, 31.5], [2.032, 9.838, 29.17], [3.861, 0.056, 25.203], [3.961, 1.412, 27.164], [5.999, 2.63, 27.047], [5.986, 4.128, 25.229], [4.0, 0.196, 29.228], [3.968, 1.405, 31.334], [5.842, 2.819, 31.488], [6.0, 4.111, 29.201], [3.996, 5.437, 25.31], [3.953, 6.896, 27.165], [5.994, 8.121, 27.221], [5.988, 9.853, 25.259], [3.855, 5.583, 29.124], [3.982, 7.01, 31.366], [6.025, 8.596, 31.486], [5.977, 9.841, 29.204]]}, "run_times": ["r²SCAN+rVV10 relaxation of a strained layer in VASP, 2 runs (32 atoms): 1,243 to 2,522 s each on 16 vCPUs (AMD EPYC).", "r²SCAN and HSE06 levels of a strained layer in VASP, 2 runs (32 atoms): 503 to 3,668 s each on 16 vCPUs (AMD EPYC, Intel Xeon).", "r²SCAN levels of a strained layer, without and with spin–orbit coupling, in VASP, 2 runs (32 atoms): 359 to 1,314 s each on 16 vCPUs (AMD EPYC, Intel Xeon).", "r²SCAN relaxation of the superlattice in VASP (128 atoms): 2,785 s on 60 vCPUs (AMD EPYC)."]}